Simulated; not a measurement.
{"formula": "Ca8Rh2Ga", "space_group": "Cm", "property": "plasma frequency and Fermi velocity", "method": {"name": "r²SCAN", "program": "The DFT code and BoltzTraP2 26.3.1", "known_error": "In our tests on 28 metals, its plasma frequencies missed the measured ones by 13% in the median and were mostly too high, most of all in the magnets Fe and FeSn, at 1.7 and 2.6 times the measured."}, "notes": ["BoltzTraP2 interpolated the bands from 4061 irreducible k-points. The sums over the Fermi surface are at 300 K, without spin–orbit coupling. The plasma frequency is Drude's, unscreened. All electrons are taken to have one mean free path λ, which isn't calculated. Correlations that make electrons heavier are left out."], "values": {"plasma_frequency_eV": 2.19, "rms_fermi_velocity_1e5_m_per_s": 2.58, "resistivity_times_mean_free_path_1e-16_ohm_m2": 29.2, "lowest_plasma_frequency_eV": 2.11, "highest_plasma_frequency_eV": 2.34, "resistivity_times_mean_free_path_along_best_axis_1e-16_ohm_m2": 25.8, "resistivity_times_mean_free_path_along_worst_axis_1e-16_ohm_m2": 32.6}, "structure": {"cell": {"a": 8.952, "b": 13.213, "c": 5.717, "beta": 104.4}, "sites": [["Ca", "2a", 0, 0, 0], ["Ca", "2a", 0.2508, 0, 0.5986], ["Ca", "4b", 0.1242, 0.2613, 0.7972], ["Ca", "4b", 0.321, 0.3656, 0.3765], ["Ca", "4b", 0.4294, 0.1343, 0.2113], ["Rh", "4b", 0.1259, 0.1842, 0.2981], ["Ga", "2a", 0.6226, 0, 0.8617]], "relaxed_in": "r²SCAN", "starting_structure": "a calculated one from the Alexandria database"}, "ground_state": {"method": "r²SCAN", "program": "dft", "energy_above_hull_meV_per_atom": 79, "magnetic_order": "none", "kind_of_order_is_decided_in_this_method": false}, "notes_on_the_results": {"notes": ["The plasma frequency is 2.34 eV at 9° from [10−1], 2.12 along b and 2.11 at 17° from [101], with a root mean square of 2.19. On their own k-mesh, these sums have 0.82 states per eV and atom at the Fermi level.", "The resistivity times λ is 25.8 × 10⁻¹⁶ Ω m² at 18° from [10−1], 30.1 along b and 32.6 at 8° from [101], with a harmonic mean of 29.2."]}, "run_times": {"this_property": ["r²SCAN single point with band energies, 11 runs (11 atoms, 160 k-points): from 22 s (bands at 84 k-points) to 93 s (bands at 1,354 k-points) on 16 vCPUs (AMD EPYC), summing to 9.9 min.", "BoltzTraP2, band interpolation and Boltzmann transport, 4 runs (11 atoms, 6 bands): from 2 s (84 irreducible k-points) to 10 s (1,412 irreducible k-points) on 4 vCPUs (AMD EPYC), summing to 18 s.", "BoltzTraP2, band interpolation and Boltzmann transport (11 atoms, 6 bands, 4,061 irreducible k-points): 41 s on 32 vCPUs (AMD EPYC).", "Together these used 3.0 vCPU-hours."]}}